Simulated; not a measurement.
{"formula": "Fr3MnO4", "space_group": "Imm2", "property": "magnetocrystalline anisotropy and orbital moments", "method": {"name": "r²SCAN with spin–orbit coupling, in the projected form, by second variation", "program": "dft", "known_error": "Our tests hardly cover such a crystal, and so don't give its error. r²SCAN has no unique form for spins that can tilt. On 60 random magnets with small cells, in the DFT code but with older PAW data and coarser k-meshes, the spin–orbit part in its multicollinear form, which we trust less, differed from the projected form's by a median of 21%, and had the other sign for 6. In the projected form, second variation came within 10% of self-consistent runs for 56 of the 58 of those that had both."}, "notes": ["These values belong to the calculated collinear order, which may well not be the real one, and another order would have others.", "With so heavy an element, second variation can be a third off a self-consistent result.", "The anisotropy is for 0 K, and includes the dipolar energy. We haven't tested the orbital moments against measurements.", "An element's sites are numbered as they come in the structure.", "The remaining notes are on the crystal's structure and ground state.", "Nearly all the compounds of Fr from which the hull is built are copies of like elements' compounds, so a missing competing phase is likelier than usual.", "In our tests on oxides, the gap in r²SCAN with a U missed measured ones by 0.5 eV on average, and was about as often too wide as too narrow.", "r²SCAN+U+rVV10 can choose the wrong magnetic order, or give one to a crystal that really has none."], "caution": "Some of these results are doubtful; see the notes after them.", "values": {"anisotropy_constant_MJ_per_m3": 0.015, "anisotropy_energy_meV_per_magnetic_atom": 0.018, "easy_axis": "[1 0 −0.44]", "hard_axis": "b", "direction_is_clear_of_the_known_error": false, "orbital_moments_μB": {"spins along [1 0 −0.44]": {"Mn": -0.024, "O2": 0.003}, "spins along [102]": {"Mn": -0.022, "O2": 0.002}}}, "structure": {"cell": {"a": 6.367, "b": 8.905, "c": 6.802}, "sites": [["Fr", "2a", 0, 0, 0], ["Fr", "4d", 0, 0.2413, 0.4886], ["Mn", "2b", 0, 0.5, 0.0374], ["O", "4c", 0.2844, 0, 0.6846], ["O", "4d", 0, 0.3419, 0.8988]], "relaxed_in": "r²SCAN+U+rVV10 (U = 1.7 eV on Mn)", "starting_structure": "a guess, made by putting other elements into another crystal's structure, with its cell estimated from like compounds, by learned potentials and a fit to DFT's volumes"}, "ground_state": {"method": "r²SCAN+U+rVV10", "program": "dft", "energy_above_hull_meV_per_atom": 0, "magnetic_order": "antiferromagnetic", "kind_of_order_is_decided_in_this_method": false}, "notes_on_the_results": {"notes": ["In the calculated order, spins are opposed in all of the Mn–Mn pairs at 6.37 Å and in half at 6.44 Å. The real crystal's pattern can be another.", "These values may be far off, even in sign, since it is an insulator whose Mn has 2 of one spin's d orbitals, and none of the other's, over 80% full.", "Spin–orbit coupling is added to the collinear state by second variation. In r²SCAN the spin moments within atomic spheres are Mn ±1.46, O1 ±0.05, O2 ±0.04 μB. This calculation leaves out the U, so its moments and gap differ from the ground state's. Without spin–orbit coupling, and on a rough k-mesh, the gap is about 2.2 eV.", "The easiest direction comes out as [1 0 −0.44]. Spins along [102] cost 0.0179 meV per magnetic atom more, and along b, the hardest, 0.0246. The barrier between the first two is K = 0.0149 MJ/m³, to within about 0.0001 from the k-points and their smearing. K is less than semilocal functionals usually miss by in an insulator, so which direction is easier isn't settled. The order has less symmetry than the crystal, and this is for the domain whose spins are reversed by the shortest step along [1 1 −1] and kept by that along [111].", "In meV per magnetic atom, the energy along [102] less that along [1 0 −0.44] is made of +0.0210 from spin–orbit coupling in second variation and −0.0031 from the dipolar fields between the atoms (without a sample's shape). Half the change in each element's spin–orbit energy is Fr +0.0119, Mn +0.0081, O +0.0005. That splits what two elements cause together equally between them, and would add up to the first part if second order were exact.", "Orbital moments are means over a site's atoms, projected on orthogonalised (Löwdin) atomic orbitals, in second variation, and positive where parallel to the atom's spin.", "The dipolar part is summed over the spin density of the run without spin–orbit coupling. It leaves out each atom's field on itself, taking an atom to be all the points that lie nearest to it.", "In its projected form, r²SCAN sees the spin density only along the direction that is being tested, so a tilt of the spins away from that direction has no exchange field.", "The finest k-mesh has 240 points, with a smearing of 0.05 eV. The directions are compared by their free energies at that smearing. The PAW data and the cutoff, of 594 eV, are the defaults of the DFT code.", "The remaining notes are on the crystal's structure and ground state.", "An estimate puts this formula's other structure higher. It rests on a stored DFT result in the DFT code's r²SCAN+U, shifted by a fit to the scale of the DFT code's r²SCAN+U+rVV10. Only the shift depends on a structure that a learned potential relaxed.", "The magnetic order is undecided, since the lowest states are too close to rank with confidence.", "The gap depends on the order: in r²SCAN+U+rVV10 and on the same k-points, another state, with a net moment of 2.0 μB per formula unit, has a gap that is 0.16 eV narrower."]}, "run_times": {"this_property": ["r²SCAN single point (16 atoms, 30 k-points, spin-polarised): 28 s on 4 vCPUs (Intel Xeon).", "NumPy and SciPy, dipolar sum over the spin density: 15 s on 4 vCPUs (Intel Xeon).", "r²SCAN single point with force-theorem magnetic anisotropy, continued from the converged state, 2 runs (16 atoms, 30 k-points, spin-polarised): 1.8 min and 6.6 min (240-point k-mesh for the non-self-consistent bands) on 4 vCPUs (Intel Xeon).", "Together these used 36 vCPU-minutes."]}}